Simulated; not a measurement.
{"formula": "HoMnSi", "space_group": "Pnma", "property": "surface energy and work function", "of": {"face": "(1 0 0)", "termination": "Si, with Mn at 0.52 Å beneath it as cut"}, "method": {"name": "r²SCAN on a slab", "program": "our DFT code", "known_error": "In our r²SCAN tests on four faces of Fe and Ni, work functions were 0.25 to 1.0 eV too low, and Fe's mean surface energy matched measurement; other magnets' are untested."}, "notes": ["The slab was started in the crystal's magnetic order, and no other was tried at the face.", "The surface stress is rough: in our test on one face of a metal, it went from 0.8 to 1.9 N/m with the mesh and the thickness.", "The moments are sizes, for each element's outermost atoms, however deep those lie. Each is within a sphere whose radius is about 0.4 of its atom's shortest bond, so a change in that bond at the face changes the value by that alone.", "The cut breaks 18.5 Ho–Mn (3.24 to 3.25 Å), 18.5 Ho–Si (2.95 to 2.97 Å), 6.2 Ho–Ho (3.62 Å) and 6.2 Mn–Si (2.72 Å) bonds per nm², for the two new faces together.", "The slab is bare and stoichiometric. A learned potential (PET-OMat) chose its cut and starting positions, from which r²SCAN relaxed it. A reconstruction may have been missed, and no other thickness was tried.", "The remaining notes are on the crystal's structure and ground state.", "Ho is calculated as trivalent, with its 4f electrons held in the core, so their moment and levels are left out. Its PAW file is pslibrary's, regenerated with an added f projector that was set by agreement with VASP.", "r²SCAN can give a metal moments that are too large, or that the real one lacks, and can choose the wrong order.", "r²SCAN's large moments on Mn made several metals' volumes over 5% too large in our tests."], "caution": "The crystal's structure or ground state is in some doubt; see the notes after the results.", "structure": {"cell": {"a": 6.927, "b": 4.102, "c": 7.91}, "sites": [["Ho", "4c", 0.0179, 0.25, 0.1842], ["Mn", "4c", 0.1455, 0.25, 0.5628], ["Si", "4c", 0.2786, 0.25, 0.8857]], "relaxed_in": "r²SCAN", "starting_structure": "a calculated one from the Materials Project", "slab": {"atoms": 24, "thickness_A": 13.9, "surface_cell": {"a": 4.1, "b": 7.91, "gamma": 90.0}}}, "values": {"surface_energy_J_per_m2": 1.76, "work_function_eV": 4.46, "tensile_surface_stress_averaged_over_directions_N_per_m": 0.3, "outer_atoms_move_out_from_slab_middle_A": {"Si": -0.16}, "moment_within_spheres_of_topmost_atoms_μB": {"Mn": 3.54}, "their_moment_within_spheres_in_the_crystal_μB": {"Mn": 3.59}}, "ground_state": {"method": "r²SCAN", "program": "our DFT code", "energy_above_hull_meV_per_atom": 0, "magnetic_order_without_4f_moments": "antiferromagnetic"}, "notes_on_the_results": {"notes": ["Another cut of this face gives 1.67 J/m².", "The remaining notes are on the crystal's structure and ground state.", "Learned potentials relaxed some other structures of this formula and put them higher, and DFT didn't calculate them, so one may still be lower."]}, "run_times": {"this_property": ["The learned potential PET-OMat, first guess at the structure, which DFT may not use (12 atoms): 11 s on 4 vCPUs (AMD EPYC).", "The learned potential PET-OMat, screening and relaxations of candidate slabs, 3 runs (at most 96 atoms): from 46 s (1 face) to 4.3 min (13 faces) on 16 vCPUs (AMD EPYC), summing to 5.9 min.", "Our DFT code, r²SCAN relaxation in a fixed cell, 4 runs (24 atoms, spin-polarised, cell with vacuum): from 96 s (36 k-points, 6 steps) to 2.6 min (45 k-points, 6 steps) on 16 vCPUs (AMD EPYC), summing to 7.8 min.", "Our DFT code, r²SCAN single point, 7 runs (spin-polarised): from 79 s (12 atoms, 1,008 k-points) to 4.4 min (24 atoms, 98 k-points, cell with vacuum) on 16 vCPUs (AMD EPYC), summing to 19 min.", "Together these used 8.8 vCPU-hours.", "These runs were for 4 cuts of its faces together."]}}